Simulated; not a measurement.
{"formula": "LiCl3", "space_group": "P2_1/m", "property": "spin–orbit splittings at the band edges", "method": {"name": "r²SCAN with spin–orbit coupling", "program": "dft", "known_error": "In our tests on 11 semiconductors with no atom heavier than tellurium, r²SCAN's split-off energies were typically 5% under the measured ones (in Carrier and Wei, arXiv:cond-mat/0403409), while its gaps are usually too narrow, and its spin splittings have had only one test against measurement (Sakano et al., arXiv:1205.3005)."}, "notes": ["The bands, and so the gap, were made self-consistent with spin–orbit coupling, with no atom moved.", "The crystal has an inversion, which with time reversal keeps every level twofold, so no band's spins are split.", "Coordinates of k are in the reciprocal axes of the conventional cell.", "The remaining notes are on the crystal's structure and ground state.", "The gap of a halide in r²SCAN+rVV10 is typically 25 to 35% too narrow, by our tests."], "caution": "The crystal's structure or ground state is in some doubt; see the notes after the results.", "structure": {"cell": {"a": 4.804, "b": 3.797, "c": 10.077, "beta": 105.31}, "sites": [["Li", "2e", 0.2166, 0.25, 0.446], ["Cl", "2e", 0.2453, 0.25, 0.9138], ["Cl", "2e", 0.6962, 0.25, 0.4029], ["Cl", "2e", 0.8488, 0.25, 0.7847]], "relaxed_in": "r²SCAN+rVV10", "starting_structure": "a calculated one from the Alexandria database"}, "values": {"r²SCAN_gap_without_the_coupling_eV": 2.34, "r²SCAN_gap_with_the_coupling_eV": 2.34, "valence_top_at": "near k = (0.13, 0, −0.46)", "conduction_bottom_at": "near k = (0.29, 0, 0.21)", "valence_spin_splitting_meV": 0, "valence_spin_splitting_coefficient_α_eV_Å": 0, "conduction_spin_splitting_meV": 0, "conduction_spin_splitting_coefficient_α_eV_Å": 0}, "ground_state": {"method": "r²SCAN+rVV10", "program": "dft", "energy_above_hull_meV_per_atom": 57, "magnetic_order": "none"}, "notes_on_the_results": {"notes": ["Without the coupling, neither edge is a threefold level that lies clear of the other bands, so no split-off energy is given.", "The remaining notes are on the crystal's structure and ground state.", "The crystal's relaxation moved far from the starting structure."]}, "run_times": {"this_property": ["r²SCAN single point, 2 runs (8 atoms): 10 s (48 k-points) and 18 s (216 k-points) on 4 vCPUs (Intel Xeon).", "r²SCAN single point with band energies, 4 runs (8 atoms, 48 k-points): from 7 s (bands at 11 k-points) to 10 s (bands at 116 k-points) on 4 vCPUs (Intel Xeon), summing to 33 s.", "r²SCAN+SOC single point with band energies (8 atoms, 48 k-points, with a search for the band edges over many further k-points): 8 s on 16 vCPUs (Intel Xeon).", "Together these used 6.2 vCPU-minutes."]}}